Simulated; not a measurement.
{"fragment": "Si2H6", "formula": "Si2H6", "covered_by": "O*, 12 in the cell, or 11.8 a nm²", "face": "Ru(0001)", "about": "Part of a network of reactions for the thermal atomic layer deposition of Ru on itself. The slab was cut from the crystal at rev-vdW-DF2's lattice (a = 2.711, c = 4.276 Å), and is 6.4 Å thick, with its lowest 50% of atoms held. In rev-vdW-DF2's tests of this slab with Cl, CO and an adatom, a finer k-mesh than the energies' moved an energy of adsorption by up to 0.01 eV (0.5%), a wider cell (where the site was the same) by 0.01 eV (0.6%), and more held layers by 0.07 eV (3.3%), where the percentages are of those energies' mean size.", "method": "Plane-wave PAW DFT in our DFT code. rev-vdW-DF2 made the structures and vibrations, from starts that learned potentials proposed, and r²SCAN+rVV10, optB88-vdW and RPBE are single points on those structures. optB88-vdW is close kin to rev-vdW-DF2, so their agreement shows little. RPBE has no dispersion, so it binds large fragments too weakly, to the slab and to each other. A star marks what is adsorbed. Energies are electronic, with no zero-point energy unless they say so. PET-MAD ran with D3 dispersion. The slab is Ru64, with its lowest 32 atoms held, in a cell of 1.02 nm² by 25 Å, with a dipole correction. Its k-mesh is 2×2 shifted for structures and 3×3 shifted for energies, which are extrapolated from a Gaussian smearing of 0.2 eV. Each energy had a search for lower electronic states. rev-vdW-DF2's also tested for a magnet, and the other methods have spin only where it found one. In a bond or a structure the slab's atoms are marked (s) and the layer's (l), and z is from the slab's highest atom under the layer alone. Atoms count as bonded within 1.22 times the sum of their covalent radii plus 0.1 Å, and hollows of different stacking aren't told apart. Wavenumbers are with the slab held still, so by the reduced mass the stretch of a bond to one of its atoms is too low, by up to about half where that atom is much the lighter. The layer is held still too, so the stretch of a heavy atom's bond to one of its light atoms can be several times too low. The layer's copies are spectators, and whatever the equation names is added to them. Every structure has that same count, which stay whole on the slab but are arranged anew, and its energy is taken against the layer alone, as its own search arranged it, which needn't be the lowest way. What is added can squeeze the spectators into the rest of a small cell, which can cost more than on a wide face at this coverage. Only a metal atom that is added, bare or in a complex, may bond to spectators, and not if one of its ligands is their like. Any other bond to one counts as another species, and so as another step. Whether such a layer would form, or last at a process's temperature, isn't tested here.", "the_layer_alone_in_rev-vdW-DF2": {"copies_by_their_bonds": {"O to 3 Ru": 12}}, "known_errors": ["Against 9 binding energies of H, O and small molecules on Ru, Rh and Ir, derived from measurements, the mean absolute error was 0.33 eV (29% of the mean size) in rev-vdW-DF2, 0.49 (43%) in r²SCAN+rVV10, 0.33 (29%) in optB88-vdW and 0.29 (25%) in RPBE. In rev-vdW-DF2, all of them were too strong. RPBE's error is mostly that of NH₃ and two alkanes, which it binds too weakly or not at all. In rev-vdW-DF2, 7 differences between them of over 0.2 eV (0.61 on average) were 25% off, and 100% had the right sign. So rev-vdW-DF2 missed our pass mark (0.2 eV and 25%, with differences under 50% off and 85% right in sign). Trends between faces are barely tested. No measured case had a halogen, a precursor or a large ligand, or was on Mo or a compound.", "That check is of clean faces. Among spectators only two values were checked, water's binding among O on Ru and CO's barrier to burning among O on Rh (with 0.44 of a layer, against the measured 0.5), and the mean absolute error was 0.18 eV (20% of the mean size) in rev-vdW-DF2, 0.33 (37%) in r²SCAN+rVV10, 0.18 (21%) in optB88-vdW and 0.27 (30%) in RPBE. These are too few for a pass.", "A lower arrangement may exist. A fragment that is no step's reactant has seldom had such a start.", "Of 161 random states and tops on covered faces, a search twice as long from another seed found one lower by over 0.1 eV for 29 (18%), by 1.12 eV at most, and only a higher one for 25. It found one for 1 of the 2 that had none.", "In 14 random cases with no spin in the narrower cells, VASP's r²SCAN+rVV10 gave the saddles' heights over their two ends within 0.008 eV of this program's on average (1.0% of their mean size), and 0.04 eV at worst."], "search": "The learned potential PET-MAD relaxed 56 starts, and then 32 changes to the lowest. The starts brought the free molecule down onto the layer or into a hole in it, so a lower form may lie behind a barrier. Some were set aside, as it broke up (6 starts). Another learned potential relaxed the lowest again. DFT relaxed 5 of the proposed structures. The given state is from one that was taken from the path of a step.", "reaction": "Si2H6(g) → Si2H6*", "its_energy_eV": {"covered": {"rev-vdW-DF2": -0.55, "r²SCAN+rVV10": -0.74, "optB88-vdW": -0.63, "RPBE": 0.4, "range": "1.14 eV, 197% of their mean size (0.19 eV without RPBE)", "signs": "differ, but only by RPBE's"}}, "in_rev-vdW-DF2": {"bonded": "H to 1 Ru", "bonds_to_the_slab_Å": {"H6–Ru(s)": [1.77]}, "own_bonds_Å": {"Si1–H2": 1.49, "Si1–H3": 1.49, "Si1–H4": 1.49, "Si1–Si5": 2.35, "Si5–H6": 1.58, "Si5–H7": 1.49, "Si5–H8": 1.49}, "bader_charge_e": 0.21, "bader_charges_e": {"Si1": 2.17, "H2": -0.62, "H3": -0.63, "H4": -0.62, "Si5": 1.68, "H6": -0.55, "H7": -0.61, "H8": -0.61}, "work_function_eV": {"the_layer_alone": 6.48, "with_it": 5.63}, "wavenumbers_cm-1": "48 52 75 95 126 165 315 348 412 477 525 621 723 830 894 904 908 992 1868 2148 2155 2176 2190 2201", "to_the_nearest_spectators_Å": ["H6–O(l) 2.68", "H8–O(l) 2.83", "H8–O(l) 3.13"], "structure_Å": "Si1 0.00 0.00 3.83; H2 -0.76 -0.96 2.99; H3 -0.61 0.08 5.19; H4 1.44 -0.38 3.93; Si5 -0.14 2.19 2.98; H6 0.63 2.23 1.61; H7 0.76 3.15 3.69; H8 -1.51 2.77 2.86; Ru(s) 0.19 2.19 -0.11; O(l) 2.77 0.67 1.20; O(l) -3.80 2.94 1.23; O(l) -2.48 5.25 1.21"}, "notes": ["On the clean face it relaxed to SiH2* + SiH* + 3 H*."], "doubts": ["Some of these results are doubtful; see the notes after them."], "notes_on_the_results": {"doubts": ["On PET-MAD 6 of 56 starts of Si2H6* broke up, so it may split where it reaches the slab, as most of those starts put it in a ready hole in the layer. Its state is only the lowest that stayed whole."]}, "run_times": ["a search for a fragment's layers with the learned potential PET-MAD (82 atoms): 707 s on 16 vCPUs (AMD EPYC).", "anneals by molecular dynamics, and relaxations with a learned potential, and not DFT (76 atoms): 113 s on one shared H100.", "relaxations with a learned potential, and not DFT, 2 runs (76 to 84 atoms): 1 s each on one shared H100.", "rev-vdW-DF2 relaxation of a slab in our DFT code, 9 runs (76 to 84 atoms): 34 to 174 s each on 16 vCPUs (AMD EPYC).", "rev-vdW-DF2 single point on a slab in our DFT code, with a search for lower electronic states, 4 runs (76 to 84 atoms): 18 to 386 s each on 16 vCPUs (AMD EPYC).", "a search for a fragment's poses with the learned potential PET-MAD (72 atoms): 152 s on 16 vCPUs (AMD EPYC).", "a search for a fragment's poses among spectators with the learned potential PET-MAD (84 atoms): 302 s on 16 vCPUs (AMD EPYC).", "r²SCAN+rVV10 single point on a slab in our DFT code, with a search for lower electronic states, 2 runs (76 to 84 atoms): 155 to 210 s each on 16 vCPUs (AMD EPYC).", "optB88-vdW single point on a slab in our DFT code, with a search for lower electronic states, 2 runs (76 to 84 atoms): 57 to 73 s each on 16 vCPUs (AMD EPYC).", "RPBE single point on a slab in our DFT code, with a search for lower electronic states, 2 runs (76 to 84 atoms): 37 to 73 s each on 16 vCPUs (AMD EPYC).", "rev-vdW-DF2 force constants of an adsorbate by finite differences in our DFT code, 2 runs (84 atoms): 435 to 516 s each on 16 vCPUs (AMD EPYC)."]}